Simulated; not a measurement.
{"formula": "Hf3SiN", "space_group": "Cmcm", "property": "Bader charges", "method": {"name": "r²SCAN, with Bader's analysis of the density", "program": "our DFT code", "known_error": "In our tests on over 100 crystals, our DFT code's and VASP's mean charges of an element differed by 0.01 e in the median, and by about 0.3 e at most, in perchlorates, where our DFT code's match a calculation with all the electrons."}, "notes": ["A Bader charge is not an oxidation state: in a salt it's usually smaller, and in an alloy it also counts how the atoms share the space.", "Our own script averages the atoms' charges, and gives any maximum of the density on a bond between two like atoms of a non-metal or metalloid to those atoms.", "Electrons between the atoms, as in an electride, count as an atom's unless the density has a maximum there.", "The values leave out spin–orbit coupling."], "values": {"mean_charges_e": {"Hf": 1.32, "Si": -2.0, "N": -1.96}, "mean_basin_volumes_Å3": {"Hf": 14.8, "Si": 22.7, "N": 11.9}}, "structure": {"cell": {"a": 3.405, "b": 10.983, "c": 8.46}, "sites": [["Hf", "4c", 0, 0.0579, 0.25], ["Hf", "8f", 0, 0.3674, 0.054], ["Si", "4c", 0, 0.7453, 0.25], ["N", "4a", 0, 0, 0]], "relaxed_in": "r²SCAN", "starting_structure": "a calculated one, made by putting other elements into a structure from the Materials Project or the Crystallography Open Database and relaxing it with the learned potential PET-OMat"}, "ground_state": {"method": "r²SCAN", "program": "our DFT code", "energy_above_hull_meV_per_atom": 0, "magnetic_order": "none"}, "run_times": {"this_property": ["Our DFT code, r²SCAN single point with Bader charges (10 atoms, 576 k-points): 36 s on 4 vCPUs (AMD EPYC)."]}}